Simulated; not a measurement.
{"formula": "Mg2Si2As3P", "space_group": "C2", "property": "point defect", "of": {"defect": "Ni on Mg's site"}, "method": {"name": "r²SCAN supercell at one k-point, searched from several starting structures in PBEsol, corrected for its size, and set against HSE06's band edges", "program": "VASP 6.6.1, with our DFT code for the band edges and the permittivity, and pydefect 0.10.1 for the correction", "known_error": "Twenty-nine levels of Ti to Cu, nearly all in tetrahedral semiconductors, were 0.2 eV from measured ones on average, but both in gaps of over 3.5 eV were 0.8 too high; formation energies were 0.5 eV off for Schottky and Frenkel pairs, nearly all in halides, and a like calculation of neutral oxygen vacancies was 0.8 eV off."}, "notes": ["Charges from +4 to −2 were calculated, in a supercell of 48 atoms whose images lie 10.7 Å apart. There, at one mean-value k-point, away from Γ, VASP relaxed 32 defect structures with PBEsol, and then, with r²SCAN, the best at each charge that the defect held. A relaxation stops, often at its first step in the second functional, once it is predicted to gain under 4 meV more in the first or 8 meV in the second, and that gain is counted. One that runs out of steps may have up to 50 meV left. The size correction (after Kumagai and Oba) uses a static permittivity of 10.6 to 10.9 by axis.", "The remaining notes are on the crystal's structure and ground state.", "The gap in r²SCAN is typically 20 to 30% too narrow, by our tests."], "caution": "Some of these results are doubtful; see the notes after them.", "values": {"host_band_gap_eV": 1.84, "stable_charges": [1, 0, -1], "transition_levels": [{"charges": "+1/0", "above_valence_band_eV": 0.2, "below_conduction_band_eV": 1.63}, {"charges": "0/-1", "above_valence_band_eV": 1.15, "below_conduction_band_eV": 0.68}], "formation_energy_with_fermi_level_at_valence_band_top_eV": {"+3": 1.92, "+2": 1.22, "+1": 1.03, "0": 1.24, "-1": 2.39, "-2": 4.53}, "formation_energy_with_fermi_level_in_mid_gap_eV": 1.24, "growth_for_these_energies": {"favours_the_defect": "most", "chemical_potentials_from_elements_at_0_K_eV": {"Ni": -0.73, "Mg": -1.35}, "in_equilibrium_with": ["solid MgSiAs₂ from the Materials Project", "solid MgSiP₂ from the Materials Project", "solid SiAs₂ from the Materials Project", "solid NiP₂ from the Materials Project", "solid NiSi from the Materials Project"]}, "unpaired_electrons": {"+1": null, "0": 2, "-1": 1}, "capture_of_a_carrier": {"charge_before": -1, "captures": "hole", "zero_phonon_line_eV": 1.15, "relaxation_energy_eV": 0.15, "mean_phonon_energy_meV": 28, "huang_rhys_factor": 5.5, "classical_barrier_to_nonradiative_capture_eV": 1.64, "emission_peak_if_radiative_eV": 1.0, "emission_width_at_300_K_eV": 0.22}}, "structure": {"cell": {"a": 12.021, "b": 5.885, "c": 5.848, "beta": 118.53}, "sites": [["Mg", "4c", 0.1212, 0, 0.8647], ["Si", "4c", 0.123, 0.4879, 0.3784], ["As", "2a", 0, 0.7034, 0], ["As", "4c", 0.2501, 0.7409, 0.7149], ["P", "2b", 0, 0.2853, 0.5]], "relaxed_in": "r²SCAN", "starting_structure": "a calculated one from the Open Quantum Materials Database"}, "ground_state": {"method": "r²SCAN", "program": "our DFT code", "energy_above_hull_meV_per_atom": 2, "magnetic_order": "none"}, "notes_on_the_results": {"notes": ["Aligned by the mean electrostatic potential, HSE06's valence-band top lies 0.24 eV below r²SCAN's, and its conduction-band bottom 0.07 eV above r²SCAN's, whose gap is 1.52 eV with the supercell's settings. Unless it is said below, a deep level stays put while those edges move, so its depth changes by that edge's shift.", "At a charge of 0, with two unpaired electrons and 76% of the atoms' spin on one Ni, it has 1 P at 2.28 Å and 3 As at 2.42 to 2.46 Å, where Mg had 1 P at 2.55 Å and 3 As at 2.61 Å. At a charge of −1, with one unpaired electron and 85% of the atoms' spin on one Ni, it has 1 P at 2.27 Å and 3 As at 2.41 Å, where Mg had 1 P at 2.55 Å and 3 As at 2.61 Å. At a charge of +1, with one unpaired electron and 79% of the atoms' spin on one Ni, it has 1 P at 2.26 Å and 3 As at 2.38 to 2.44 Å, where Mg had 1 P at 2.55 Å and 3 As at 2.61 Å.", "These energies put the crystal 2 meV per atom above its competing phases of other formulas, which is within the functional's error, so it is taken as level with them, which narrows the chemical potentials' range or fixes them.", "At a charge of −1 the defect can capture a hole from the valence-band top, which frees 1.15 eV. The atoms then move, by 1.8 amu^½ Å in mass-weighted distance, and give 0.15 eV to phonons, so the emission peaks at 1.00 eV. Of that relaxation, 0.04 eV is the correction for the cell's size, mostly for the ions' polarisation beyond it. The motion and its forces are only those within the cell. By the forces that set off that motion, the phonons' mean energy is 28 meV, and so the Huang–Rhys factor is 5.5. That makes the band 0.15 eV wide at half its height in the cold, and 0.22 eV at 300 K. The two states' parabolas cross 1.6 eV up, which is the classical barrier to capture without light. Any error in HSE06's gap passes into these energies. Stiff modes rule the phonons' mean energy, so the Huang–Rhys factor is a lower bound. This isn't the light of a transition within Ni's own d or f shells, which wasn't calculated. In our tests in GaN, this method's emission peaks were 0.15 to 0.9 eV too low.", "At a charge of +4 and +2 at least one starting structure didn't settle, or rearranged the whole cell, and is left out. Where Ni has a partly filled d or f shell, its levels are less sure, since r²SCAN misplaces such a shell. The spin isn't settled, since with three unpaired electrons the charge of +1 lies only about 0.05 eV higher than with one.", "These numbers aren't settled, and are only for information. With the Fermi level at the valence-band top, the formation energy came out at 3.43 eV at a charge of +4.", "At a charge of +3 and +2, where it isn't stable, the last carriers may be the band's own, which only so small a cell holds near the defect. The level (+1/0) lies inside r²SCAN's own valence band, and would leave the gap if it moved with that edge to HSE06's. An electron that might trap itself beside it wasn't sought. Only the nearest neighbours are listed, so longer bonds may be left out."]}, "run_times": {"this_property": ["Our DFT code, r²SCAN single point (8 atoms, 60 k-points): 12 s on 4 vCPUs (Intel Xeon Platinum 8259CL).", "Our DFT code, HSE06 single point with band energies (8 atoms, 60 k-points, bands at 4 k-points): 65 s on 16 vCPUs (AMD EPYC).", "Our DFT code, r²SCAN single point with band energies (8 atoms, 5×5×5 k-mesh, bands at 4 k-points): 11 s on 4 vCPUs (AMD EPYC).", "Our DFT code, r²SCAN DFPT Γ-point phonons, permittivity and Born charges with their ground state (8 atoms, 75 k-points, further k-points of its own for the field's response): 75 s on 4 vCPUs (Intel Xeon 6975P-C).", "pydefect, finite-size charge corrections, 35 runs: 2 to 3 s each on 4 vCPUs (AMD EPYC), summing to 72 s.", "Its runs, timed or not, include those on the perfect crystal, and any on an element, but not those behind its hull of competing phases."]}}